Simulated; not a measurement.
{"step": "CH3CH2I* → CH3CHI* + H*", "face": "Mo(110)", "about": "Part of a network of reactions for the thermal atomic layer deposition of Mo on itself. The slab was cut from the crystal at rev-vdW-DF2's lattice (a = 3.149 Å), and is 6.7 Å thick, with its lowest 50% of atoms held. In rev-vdW-DF2's tests of this slab with Cl, CO and an adatom, a finer k-mesh than the energies' moved an energy of adsorption by up to 0.03 eV (1.5%), a wider cell (where the site was the same) by 0.02 eV (0.8%), and more held layers by 0.02 eV (0.9%), where the percentages are of those energies' mean size. ", "method": "Plane-wave PAW DFT in our DFT code. rev-vdW-DF2 made the structures and vibrations, from starts that learned potentials proposed, and r²SCAN+rVV10, optB88-vdW and RPBE are single points on those structures. optB88-vdW is close kin to rev-vdW-DF2, so their agreement shows little, and RPBE has no dispersion, so it binds large fragments too weakly. A star marks what is adsorbed. Each fragment is alone in its cell on a clean face, where a film that grows is crowded and rough. Energies are electronic, with no zero-point energy unless they say so. The slab is Mo64, with its lowest 32 atoms held, in a cell of 1.12 nm² by 25 Å, with a dipole correction. Its k-mesh is 2×2 shifted for structures and 3×3 for energies, which are extrapolated from a Gaussian smearing of 0.2 eV. Each energy had a search for lower electronic states. rev-vdW-DF2's also tested for a magnet, and the other methods have spin only where it found one. Wavenumbers are with the slab held still, so by the reduced mass the stretch of a bond to one of its atoms is too low, by up to about half where that atom is much the lighter. Reactants and products are each at their lowest found, and apart, from runs that aren't among those timed here. Free molecules and solids were relaxed in rev-vdW-DF2 too, in cells and meshes of their own, and each method has one cutoff for them and the slab. Atoms count as bonded within 1.22 times the sum of their covalent radii plus 0.1 Å, and hollows of different stacking aren't told apart.", "search": "The learned potential PET-MAD began 36 scans and 80 guesses with the bonds half made, and refined the lowest. Another learned potential climbed from 32 copies of the lowest tops. DFT tried 4 of the lowest paths, and a lower one may exist. Moves between sites and conformers are taken to be faster than the step. One calculator jumped between all these structures, which is the likely cause of any warning on its trajectory's energy.", "known_errors": ["Against 15 barriers of small molecules on Ru, Rh, Ir and NiAl, derived from measurements (three are those of functionals that match molecular beams, one of them RPBE), the mean absolute error was 0.41 eV (46% of the mean size) in rev-vdW-DF2, 0.50 (55%) in r²SCAN+rVV10, 0.35 (39%) in optB88-vdW and 0.16 (18%) in RPBE. On average rev-vdW-DF2 put the 7 from the gas 0.56 eV (77%) too low, the 5 splittings on the surface 0.29 eV (31%) too low and the 3 recombinations 0.28 eV (22%) too high. In rev-vdW-DF2, 29 differences between them of over 0.2 eV (0.87 on average) were 58% off, and 86% had the right sign. So rev-vdW-DF2 missed our pass mark (0.2 eV and 25%, with differences under 50% off and 85% right in sign). RPBE met it. Trends between faces are barely tested. No measured case had a halogen, a precursor or a large ligand, or was on Mo or a silicide.", "A random 162 steps were searched again on PET-MAD alone, about three times as hard and from another seed. In rev-vdW-DF2 its top was over 0.1 eV lower (about 14% of a typical barrier) in 24, and that much higher in 11. Only 10 of the lower ones were converged saddles that lead to the products, and those were at most 0.5 eV lower.", "As a test of the program alone, VASP made r²SCAN+rVV10 single points on the same structures for 1099 steps of smaller fragments without spin. Its barriers differed from our DFT code's by a mean 0.004 eV (0.6% of their mean size), and by at most 0.03."], "outcome": "On the lowest proposed path DFT couldn't converge this step's saddle, so the barrier is only an estimate, which may be too high or too low. The top is no stationary point: DFT relaxed it with its reacting coordinates held where PET-MAD's path was highest, and with springs on any other bond within the adsorbate that was about to part. Its distances from the slab were held too, as a first relaxation slid away from that point or was otherwise unsound. ", "in_rev-vdW-DF2": {"apart": {"CH3CH2I*": "I to 2 Mo", "H*": "H to 3 Mo"}, "at_the_top": {"bonds_to_the_slab_Å": {"C1–Mo(s)": [2.54], "H3–Mo(s)": [2.02], "I8–Mo(s)": [2.73, 2.87, 2.93]}, "own_bonds_Å": {"C1–H2": 1.1, "C1–H3": 1.19, "C1–H4": 1.14, "C1–C5": 1.46, "C5–H6": 1.12, "C5–H7": 1.09, "C5–I8": 2.51}, "bader_charge_e": -0.45, "bader_charges_e": {"C1": -0.1, "H2": 0.04, "H3": -0.05, "H4": -0.01, "C5": -0.16, "H6": 0.02, "H7": 0.03, "I8": -0.23}, "work_function_eV": {"clean": 4.84, "with_it": 4.13}, "d_band_centre_of_the_bonded_atoms_when_clean_eV": -0.21, "largest_move_of_a_slab_atom_Å": 0.09, "wavenumbers_cm-1": "37i 46 66 104 129 193 252 291 521 625 827 901 983 1053 1142 1240 1341 1413 1500 1981 2528 2729 2987 3049", "structure_Å": "C1 0.00 0.00 2.58; H2 0.20 0.70 3.41; H3 -0.67 0.68 1.88; H4 0.99 -0.19 2.05; C5 -0.68 -1.23 2.97; H6 -0.38 -2.18 2.45; H7 -0.88 -1.39 4.03; I8 -3.07 -0.93 2.26; Mo(s) 0.21 0.43 0.08; Mo(s) -1.57 -2.15 0.06; Mo(s) -2.60 0.52 -0.01; Mo(s) -4.40 -2.12 0.01"}}, "notes": ["CH3CHI* has no energy, as it relaxed to CH3CH* + I*.", "Past the top further bonds part, to give CH3CH* + H* + I*, so the path doesn't end at the equation's products, and any backward rate follows only from detailed balance.", "No barrier was sought between the gas and its adsorbed state."], "run_times": ["a search for a fragment's poses with the learned potential PET-MAD (72 atoms): 280 s on 16 vCPUs (AMD EPYC).", "a search for a step's saddles with the learned potential PET-MAD (72 atoms): 2,704 s on 16 vCPUs (AMD EPYC).", "rev-vdW-DF2 search for a saddle and its ends in our DFT code, with the learned potential PET-MAD choosing the steps (72 atoms): 4,205 s on 16 vCPUs (AMD EPYC).", "rev-vdW-DF2 relaxation of a slab in our DFT code (64 atoms): 29 s on 16 vCPUs (AMD EPYC).", "rev-vdW-DF2 single point on a slab in our DFT code, with a search for lower electronic states, 3 runs (64 to 72 atoms): 20 to 475 s each on 16 vCPUs (AMD EPYC).", "r²SCAN+rVV10 single point on a slab in our DFT code, with a search for lower electronic states, 2 runs (64 to 72 atoms): 166 to 299 s each on 16 vCPUs (AMD EPYC).", "optB88-vdW single point on a slab in our DFT code, with a search for lower electronic states, 2 runs (64 to 72 atoms): 41 to 76 s each on 16 vCPUs (AMD EPYC).", "RPBE single point on a slab in our DFT code, with a search for lower electronic states, 2 runs (64 to 72 atoms): 45 to 64 s each on 16 vCPUs (AMD EPYC).", "searches for saddles and their ends with a learned potential, and not DFT (72 atoms): 33 s on one shared H100.", "rev-vdW-DF2 relaxation of a held top in our DFT code, with the learned potential PET-MAD choosing the steps (72 atoms): 97 s on 16 vCPUs (AMD EPYC).", "rev-vdW-DF2 force constants of an adsorbate by finite differences in our DFT code, 2 runs (72 atoms): 494 to 723 s each on 16 vCPUs (AMD EPYC)."]}